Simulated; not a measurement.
{"formula": "Y5Pd2In4", "space_group": "Pbam", "property": "surface energy and work function", "of": {"face": "(0 1 0)", "termination": "half a plane of Y, with In at 1.25 Å and Y at 1.51 Å beneath it as cut"}, "method": {"name": "r²SCAN on a slab", "program": "dft", "known_error": "In our r²SCAN tests, work functions were 0.2 eV too low on average and up to 0.7 (37 faces of 16 crystals), and five elements' mean surface energies within 21% of measurement; compounds' are untested."}, "notes": ["The surface stress is rough: in our test on one face of a metal, it went from 0.8 to 1.9 N/m with the mesh and the thickness.", "The cut leaves half of one plane on each side, and a face that ends in a whole plane can have very different values.", "The cut breaks 27.1 Y–In (3.22 to 3.39 Å) and 6.8 Y–Y (3.44 to 3.56 Å) bonds per nm², for the two new faces together.", "The slab is bare and stoichiometric. A learned potential (PET-OMat) chose its cut and starting positions, from which r²SCAN relaxed it. A reconstruction may have been missed, and no other thickness was tried."], "structure": {"cell": {"a": 8.063, "b": 18.204, "c": 3.655}, "sites": [["Y", "2a", 0, 0, 0], ["Y", "4g", 0.117, 0.4171, 0], ["Y", "4g", 0.241, 0.2193, 0], ["Pd", "4h", 0.0248, 0.3044, 0.5], ["In", "4h", 0.0786, 0.8497, 0.5], ["In", "4h", 0.2096, 0.5688, 0.5]], "relaxed_in": "r²SCAN", "starting_structure": "a calculated one from the Materials Project", "slab": {"atoms": 44, "thickness_A": 18.2, "surface_cell": {"a": 3.65, "b": 16.13, "gamma": 90.0}}}, "values": {"surface_energy_J_per_m2": 1.21, "work_function_eV": 3.47, "tensile_surface_stress_averaged_over_directions_N_per_m": 0.9, "outer_atoms_move_out_from_slab_middle_A": {"Y": -0.29}}, "ground_state": {"method": "r²SCAN", "program": "dft", "energy_above_hull_meV_per_atom": 0, "magnetic_order": "none"}, "notes_on_the_results": {"notes": ["Another cut of this face gives 1.23 J/m², as the mean of its two sides."]}, "run_times": {"this_property": ["The learned potential PET-OMat, first guess at the structure, which DFT may not use (22 atoms): 8 s on 4 vCPUs (AMD EPYC).", "The learned potential PET-OMat, screening and relaxations of candidate slabs, 4 runs (at most 112 atoms): from 44 s (1 face) to 3.5 min (14 faces) on 16 vCPUs, summing to 6.3 min.", "r²SCAN relaxation in a fixed cell, 6 runs (cell with vacuum): from 58 s (22 atoms, 50 k-points, 5 steps) to 2.2 min (44 atoms, 20 k-points, 6 steps) on 16 vCPUs (AMD EPYC), summing to 10 min.", "r²SCAN single point, 10 runs: from 20 s (22 atoms, 405 k-points) to 1.7 min (44 atoms, 45 k-points, cell with vacuum) on 16 vCPUs (AMD EPYC), summing to 11 min.", "Together these used 7.3 vCPU-hours.", "These runs were for 6 cuts of its faces together."]}}